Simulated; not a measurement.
{"formula": "TlCdMnBr5", "space_group": "C2/c", "property": "Bader charges", "method": {"name": "r²SCAN+U+rVV10 (U = 1.7 eV on Mn), with Bader's analysis of the density", "program": "our DFT code", "known_error": "In our tests on over 100 crystals, our DFT code's and VASP's mean charges of an element differed by 0.01 e in the median, and by about 0.3 e at most, in perchlorates, where our DFT code's match a calculation with all the electrons."}, "notes": ["Sites are numbered by element in the order of the structure's list, and are given only where an element's atoms differ by 0.05 e or more.", "A Bader charge is not an oxidation state: in a salt it's usually smaller, and in an alloy it also counts how the atoms share the space.", "Our own script averages the atoms' charges, and gives any maximum of the density on a bond between two like atoms of a non-metal or metalloid to those atoms.", "The values leave out spin–orbit coupling.", "The remaining notes are on the crystal's structure and ground state.", "In our tests on five chlorides and bromides, the gap in r²SCAN with a U was up to 1.5 eV too narrow.", "r²SCAN+U+rVV10 can choose the wrong magnetic order, or give one to a crystal that really has none."], "values": {"mean_charges_e": {"Tl": 0.73, "Cd": 1.1, "Mn": 1.31, "Br": -0.63}, "charges_of_unlike_sites_e": {"Br1": -0.55, "Br2": -0.64, "Br3": -0.66}, "mean_basin_volumes_Å3": {"Tl": 32.7, "Cd": 17.3, "Mn": 15.2, "Br": 38.0}}, "structure": {"cell": {"a": 9.115, "b": 12.34, "c": 9.708, "beta": 110.95}, "sites": [["Tl", "4e", 0, 0.3524, 0.25], ["Cd", "4a", 0, 0, 0], ["Mn", "4e", 0, 0.681, 0.25], ["Br", "4e", 0, 0.0874, 0.25], ["Br", "8f", 0.126, 0.2037, 0.6116], ["Br", "8f", 0.1856, 0.4309, 0.9573]], "relaxed_in": "r²SCAN+U+rVV10 (U = 1.7 eV on Mn)", "starting_structure": "a calculated one from the Alexandria database"}, "ground_state": {"method": "r²SCAN+U+rVV10", "program": "our DFT code", "energy_above_hull_meV_per_atom": 71, "magnetic_order": "antiferromagnetic"}, "run_times": {"this_property": ["Our DFT code, r²SCAN+U+rVV10 single point with Bader charges (32 atoms, 48 k-points, spin-polarised): 61 s on 16 vCPUs (AMD EPYC)."]}}